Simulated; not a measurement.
{"formula": "YCuOS", "space_group": "P2_1", "property": "refractive index and optical absorption", "method": {"name": "r²SCAN by independent particles, moved to HSE06's gap, without excitons, local fields, phonons or spin–orbit coupling", "program": "dft", "known_error": "In our tests on 54 crystals with direct gaps over 1.2 eV, it missed the refractive index measured below the gap by 3% on average, while Abbe numbers were about a quarter too high, and absorption near the edge was often only half the measured."}, "notes": ["The onsets share the error of HSE06's gap. In our tests on 80 compounds of Cu or Ag, HSE06 missed the measured gap by 0.35 eV on average, and was usually too narrow.", "The remaining notes are on the crystal's structure and ground state.", "r²SCAN puts Cu's and Ag's filled d levels too high, so such a compound's gap is typically 0.6 to 1.1 eV too narrow, and can close."], "caution": "The crystal's structure or ground state is in some doubt; see the notes after the results.", "values": {"refractive_index_at_long_wavelengths": 2.12, "electronic_permittivity": 4.5, "refractive_index_at_589_nm": 2.22, "refractive_index_at_589_nm_by_polarisation": {"along b": 2.19, "along a": 2.2, "along c": 2.26}, "birefringence_at_long_wavelengths": 0.069, "birefringence_at_589_nm": 0.068, "abbe_number": 15, "onset_of_direct_absorption_at_1_per_μm_eV": 3.41, "onset_above_band_gap_eV": 0.42, "onset_of_direct_absorption_at_10_per_μm_eV": 3.87, "direct_absorption_at_589_nm_per_μm": 0, "efficiency_of_an_ideal_solar_cell_0.5_μm_thick_by_direct_absorption_percent": 1.5}, "structure": {"cell": {"a": 5.605, "b": 5.603, "c": 10.381, "beta": 91.95}, "sites": [["Y", "2a", 0.0056, 0.0003, 0.1027], ["Y", "2a", 0.4945, 0.0002, 0.8966], ["Cu", "2a", 0.0007, 0.0188, 0.6913], ["Cu", "2a", 0.2576, 0.27, 0.5012], ["O", "2a", 0.25, 0.2487, 0.0006], ["O", "2a", 0.2509, 0.7495, 1], ["S", "2a", 0.2666, 0.2494, 0.2974], ["S", "2a", 0.2697, 0.289, 0.7054]], "relaxed_in": "r²SCAN", "starting_structure": "a calculated one from the Open Quantum Materials Database"}, "ground_state": {"method": "r²SCAN", "program": "dft", "energy_above_hull_meV_per_atom": 138, "magnetic_order": "none"}, "notes_on_the_results": {"notes": ["Every transition is moved up by 1.00 eV, which makes the least direct gap 3.19 eV, as in HSE06. The band gap in HSE06 is 2.99 eV, and without phonons nothing is absorbed between the two.", "The transition across r²SCAN's least direct gap, at Γ, is forbidden or nearly so: its Kane energy 2|p|²/m is under 0.01 eV. The first transition at that point whose mean Kane energy is 1 eV or more lies 0.73 eV higher.", "Some polarisation reaches 1 per μm at 3.37 eV, and at 3.92 eV all of them do, a spread of 0.55 eV. The first polarisation lies perpendicular to the bc plane and the last along c, 89° apart.", "Up to 10 eV, the mean ε₂, smoothed by 0.1 eV, has peaks of 5.1 at 4.6 eV, 3.7 at 6.0 eV and 5.6 at 8.3 eV.", "Sunlight (AM1.5G) offers 1.9 mA/cm² above the band gap of 2.99 eV, of which a film 500 nm thick on a mirror, with no reflection at its front, absorbs 0.6 by direct transitions. With only the radiative loss of a perfect absorber with that gap, a film's efficiency would be 1.5%.", "The remaining notes are on the crystal's structure and ground state.", "Another structure of this formula, one built by analogy with a form of LaCuOS, in space group P4/nmm, lies 102 meV per atom below the crystal."]}, "run_times": {"this_property": ["HSE06 single point with band energies (16 atoms, 32 k-points, bands at 5 k-points): 71 s on 16 vCPUs (Intel Xeon).", "r²SCAN single point with independent-particle optics (16 atoms, 60 k-points, 30-point k-mesh for the optics, 167 bands, k·p interpolation between the k-points): 4.6 min on 4 vCPUs (Intel Xeon).", "r²SCAN single point with independent-particle optics (16 atoms, 60 k-points, 1 k-point for the optics, 46 empty bands): 94 s on 4 vCPUs (Intel Xeon).", "Together these used 44 vCPU-minutes."]}}